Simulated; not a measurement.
{"formula": "C7H5BrN2S", "space_group": "P-1", "property": "refractive index and optical absorption", "method": {"name": "r²SCAN+rVV10 by independent particles, moved to HSE06's gap, without excitons, local fields, phonons or spin–orbit coupling", "program": "dft", "known_error": "In our tests on three crystals of molecules or rare-gas atoms the refractive index was 6 to 9% too high, partly because their relaxed cells are denser than the measured ones."}, "notes": ["Local fields, which are strong in a molecule or a molecular ion, would lower the index most along its bonds, and can halve the birefringence.", "The onsets rest on HSE06's gap, which is too narrow in such crystals, and leave out excitons, which lower a real edge and so take back much of that error, or reverse it. In our two tests, that gap lay 0.3 and 0.4 eV above the measured edge of absorption.", "Coordinates of k are in the reciprocal axes of the conventional cell.", "The remaining notes are on the crystal's structure and ground state.", "In a crystal of molecules, the gap in r²SCAN+rVV10 was typically 35 to 45% narrower than by G₀W₀ in our tests."], "values": {"refractive_index_at_long_wavelengths": 1.81, "electronic_permittivity": 3.29, "refractive_index_at_589_nm": 1.86, "refractive_index_at_589_nm_by_polarisation": {"at 24° from c": 1.66, "nearly perpendicular to the bc plane": 1.87, "at 19° from b": 2.02}, "birefringence_at_long_wavelengths": 0.317, "birefringence_at_589_nm": 0.352, "abbe_number": 27, "onset_of_direct_absorption_at_1_per_μm_eV": 4.6, "onset_above_band_gap_eV": 0.04, "onset_of_direct_absorption_at_10_per_μm_eV": 4.68, "direct_absorption_at_589_nm_per_μm": 0, "efficiency_of_an_ideal_solar_cell_0.5_μm_thick_by_direct_absorption_percent": 0.0}, "structure": {"cell": {"a": 6.904, "b": 6.922, "c": 8.781, "alpha": 94.34, "beta": 106.25, "gamma": 98.63}, "sites": [["C", "2i", 0.0741, 0.0451, 0.2754], ["C", "2i", 0.1389, 0.0056, 0.7413], ["C", "2i", 0.1355, 0.2947, 0.097], ["C", "2i", 0.1941, 0.192, 0.7086], ["C", "2i", 0.1769, 0.8947, 0.3223], ["C", "2i", 0.2741, 0.4654, 0.1211], ["C", "2i", 0.3254, 0.3568, 0.3492], ["H", "2i", 0.0185, 0.2166, -0.007], ["H", "2i", 0.2946, 0.5635, 0.0348], ["H", "2i", 0.344, 0.2706, 0.7132], ["H", "2i", 0.3373, 0.8913, 0.3393], ["H", "2i", 0.3833, 0.3379, 0.4738], ["N", "2i", 0.1697, 0.226, 0.2439], ["N", "2i", 0.3911, 0.5034, 0.2787], ["S", "2i", 0.0146, 0.6949, 0.3444], ["Br", "2i", 0.3246, 0.8314, 0.7971]], "relaxed_in": "r²SCAN+rVV10", "starting_structure": "a measured one from the Crystallography Open Database"}, "ground_state": {"method": "r²SCAN+rVV10", "program": "dft", "energy_above_hull_meV_per_atom": 355, "magnetic_order": "none"}, "notes_on_the_results": {"notes": ["Every transition is moved up by 0.81 eV, which makes the least direct gap 4.60 eV, as in HSE06. The band gap in HSE06 is 4.56 eV, and without phonons nothing is absorbed between the two.", "The transition across r²SCAN+rVV10's least direct gap, at a point near k = (−0.24, 0.01, 0.5), is weak: its Kane energy 2|p|²/m is 0.11 eV, as a mean over polarisations. The first transition at that point whose mean Kane energy is 1 eV or more lies 1.12 eV higher. But absorption is strong just above that gap, so the transition across the least direct gap doesn't describe the edge.", "Some polarisation reaches 1 per μm at 4.60 eV, and at 5.01 eV all of them do, a spread of 0.41 eV. The first polarisation lies at 22° from b and the last at 29° from c, 89° apart.", "Up to 12 eV, the mean ε₂, smoothed by 0.1 eV, has 6 peaks, of which the lowest in energy and the most prominent are 3.8 at 5.6 eV, 3.6 at 7.1 eV, 4.0 at 8.9 eV and 2.8 at 10.1 eV.", "The remaining notes are on the crystal's structure and ground state.", "Its volume ends 6% smaller than in the measured structure from which it began. The calculation leaves out thermal and zero-point expansion."]}, "run_times": {"this_property": ["HSE06 single point with band energies (32 atoms, 18 k-points, bands at 9 k-points): 13 s on 16 vCPUs (AMD EPYC).", "r²SCAN+rVV10 single point with independent-particle optics (32 atoms, 48 k-points, 145 bands, k·p interpolation between the k-points): 23 s on 16 vCPUs (AMD EPYC).", "r²SCAN+rVV10 single point with independent-particle optics (32 atoms, 48 k-points, 1 k-point for the optics, 53 empty bands): 21 s on 16 vCPUs (Intel Xeon).", "Together these used 15 vCPU-minutes."]}}